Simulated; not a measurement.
{"formula": "MoPt6Zn", "space_group": "P4/mmm", "property": "electric field gradients and quadrupole couplings", "method": {"name": "r²SCAN", "program": "dft", "known_error": "These runs use's own PAW data, which differ from the ground state's."}, "notes": ["The gradients are for atoms at rest. Vzz is the tensor's principal value of largest size. A coupling is the size of eQVzz/h, for the isotope's tabulated quadrupole moment Q (Stone, IAEA, INDC(NDS)-0833, 2021). A site's number counts its element's sites in the structure's order.", "Spin–orbit coupling is left out, which can move the gradients at and beside Pt. In our tests it moved some heavy elements' by next to nothing, and Bi's in Bi₂Se₃ by over half."], "caution": "Some of these results are doubtful; see the notes after them.", "values": {"sites": {"Mo": {"Vzz_1e21_V_per_m2": 1.03, "asymmetry": 0.0, "isotope": "95Mo", "quadrupole_coupling_size_MHz": 0.55, "highest_NQR_line_MHz": 0.165}, "Pt1": {"Vzz_1e21_V_per_m2": -7.02, "asymmetry": 0.48, "Vzz_axis": "along c"}, "Pt2": {"Vzz_1e21_V_per_m2": -11.9, "asymmetry": 0.3, "Vzz_axis": "at right angles to c"}, "Zn": {"Vzz_1e21_V_per_m2": 0.13, "asymmetry": 0.0, "isotope": "67Zn", "quadrupole_coupling_size_MHz": 0.374, "highest_NQR_line_MHz": 0.112}}}, "structure": {"cell": {"a": 5.549, "c": 3.9}, "sites": [["Mo", "1a", 0, 0, 0], ["Pt", "2f", 0, 0.5, 0], ["Pt", "4k", 0.2456, 0.2456, 0.5], ["Zn", "1c", 0.5, 0.5, 0]], "relaxed_in": "r²SCAN", "starting_structure": "a guess, made by putting other elements into another crystal's structure, and relaxing or resizing it with learned potentials"}, "ground_state": {"method": "r²SCAN", "program": "dft", "energy_above_hull_meV_per_atom": 0, "magnetic_order": "none"}, "notes_on_the_results": {"notes": ["By Löwdin's projections in the DFT code, Pt1's d orbitals hold 9.00 electrons, and dxy + dx²−y² − (dxz + dyz)/2 − dz² is +0.01, with z along the axis of Vzz; Pt2's d orbitals hold 8.98 electrons, and dxy + dx²−y² − (dxz + dyz)/2 − dz² is −0.02, with z along the axis of Vzz. These counts move charge from anions to cations, so they compare only between sites with like neighbours, and to about 0.03 electron. A positive imbalance makes Vzz more positive, but uneven p orbitals, which aren't counted, often outweigh it.", "The gradient at Pt1 and Pt2 is what is left of large parts that cancel.", "At Mo and Zn, a coarser mesh of k-points may change the gradient by up to a quarter, or by 0.04 × 10²¹ V/m² where it is small.", "We haven't compared a gradient at Pt1 and Pt2 with measurement, so the known error doesn't cover it.", "The remaining notes are on the crystal's structure and ground state.", "Learned potentials relaxed some other structures of this formula and put them higher, and DFT didn't calculate them, so one may still be lower."]}, "run_times": {"this_property": ["r²SCAN single point with electric field gradients (8 atoms, 3,328 k-points): 56 s on 4 vCPUs (Intel Xeon).", "r²SCAN single point with electric field gradients on a coarser k-mesh as a check (8 atoms, 1,568 k-points): 65 s on 4 vCPUs (Intel Xeon).", "r²SCAN single point (8 atoms, 784 k-points): 28 s on 4 vCPUs (AMD EPYC).", "Together these used 9.9 vCPU-minutes."]}}